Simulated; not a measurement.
{"formula": "SrPdWO6", "space_group": "P312", "property": "lattice thermal conductivity", "of": {"temperature_K": 600}, "method": {"name": "the phonons' Boltzmann equation with three-phonon, four-phonon and isotope scattering, and wave-like tunnelling between branches, on forces from r²SCAN", "program": "The DFT code, phono3py 4.13 and FourPhonon 1.3, with our own scripts for the force constants", "known_error": "In our test of r²SCAN near 300 K on 44 crystals that are bonded in three dimensions, it lay typically 13% above single crystals' measured values and 50% above polycrystals', and one in ten was off by a factor of 2."}, "notes": ["The crystal is taken as perfectly ordered, and any mixing of its elements on one kind of site, as in a solid solution, would usually lower the conductivity, and greatly if their masses differ widely.", "The conductivity is a mean over directions, for the perfect lattice as it is at 0 K, whether or not that survives to this temperature.", "The force constants were fitted to the forces in 158 randomly displaced supercells, with Born charges found by perturbation theory with r²SCAN.", "The strongest bonds set the cubic forces' share, which says little of a loosely held atom.", "The carriers' medians are weighted by the heat that each mode carries, and that of the free path needn't be the product of the other two. These medians follow whichever modes still carry the heat, so more scattering can raise them.", "Branches are counted from the lowest at each wavevector.", "The phonons' mesh has 1,089 wavevectors, and a listed mode's share of the heat is that of all its equivalent wavevectors together. The modes nearest Γ also stand for the longer waves that the mesh misses, so their shares, and those of the lowest frequencies, depend on the mesh.", "Tunnelling between branches is in the conductivity, and is left out of the shares of the heat and of the medians.", "Wavevectors q are in the reciprocal axes of the conventional cell.", "The values leave out spin–orbit coupling.", "The remaining notes are on the crystal's structure and ground state.", "In our tests on compounds of Rh, Ir, Pd, Pt or Au with oxygen or a halogen, the gap in r²SCAN was typically 30 to 50% narrower than HSE06's, which may itself be too wide."], "structure": {"cell": {"a": 5.215, "c": 5.342}, "sites": [["Sr", "1a", 0, 0, 0], ["Pd", "1d", "1/3", "2/3", 0.5], ["W", "1f", "2/3", "1/3", 0.5], ["O", "6l", 0.3824, 0.0112, 0.702]], "relaxed_in": "r²SCAN", "starting_structure": "a calculated one from the Alexandria database"}, "values": {"conductivity_W_per_m_K": 2.4, "conductivity_by_axis_W_per_m_K": {"a": 2.8, "b": 2.8, "c": 1.5}, "isotopically_pure_conductivity_W_per_m_K": 2.4, "conductivity_in_100_nm_grains_W_per_m_K": 2.0, "conductivity_by_axis_within_one_100_nm_grain_W_per_m_K": {"a": 2.4, "b": 2.4, "c": 1.3}, "frequency_below_which_heat_is_carried_in_100_nm_grains_cm-1": {"50%": 64, "90%": 240}, "percent_of_heat_by_the_lowest_three_branches_in_100_nm_grains": 78, "lattice_thermal_diffusivity_mm2_per_s": 0.87, "isochoric_heat_capacity_MJ_per_m3_K": 2.73, "heat_carriers": {"median_free_path_nm": 8.9, "median_speed_km_per_s": 2.4, "median_lifetime_ps": 3.7, "percent_of_heat_capacity_that_carries_half_the_heat": 1.5}, "frequency_below_which_heat_is_carried_cm-1": {"50%": 60, "90%": 190}, "percent_of_heat_by_frequency_cm-1": {"0 to 50": 42, "50 to 100": 39, "100 to 150": 7, "150 to 200": 2, "200 to 250": 2, "250 to 300": 3, "300 to 350": 2, "over 350": 3}, "percent_of_heat_by_branch": {"1": 21, "2": 28, "3": 32, "4": 3, "5": 2, "6": 2, "7 to 27": 12}, "modes_that_carry_the_most_heat": [{"branch": 3, "at": "q = (1/11, 0, 0)", "equivalent_wavevectors": 6, "frequency_cm-1": 39, "speed_km_per_s": 5.7, "lifetime_ps": 20, "percent_of_heat": 9.9}, {"branch": 3, "at": "q = (1/11, 0, 1/9)", "equivalent_wavevectors": 12, "frequency_cm-1": 47, "speed_km_per_s": 5.0, "lifetime_ps": 5.3, "percent_of_heat": 3.7}, {"branch": 1, "at": "q = (1/11, 0, 1/9)", "equivalent_wavevectors": 12, "frequency_cm-1": 22, "speed_km_per_s": 2.4, "lifetime_ps": 19, "percent_of_heat": 3.2}, {"branch": 2, "at": "q = (1/11, 0, 1/9)", "equivalent_wavevectors": 12, "frequency_cm-1": 25, "speed_km_per_s": 2.6, "lifetime_ps": 12, "percent_of_heat": 2.3}, {"branch": 3, "at": "q = (0, 0, 1/9)", "equivalent_wavevectors": 2, "frequency_cm-1": 28, "speed_km_per_s": 3.9, "lifetime_ps": 24, "percent_of_heat": 2.2}, {"branch": 2, "at": "q = (1/11, 0, 0)", "equivalent_wavevectors": 6, "frequency_cm-1": 21, "speed_km_per_s": 2.9, "lifetime_ps": 16, "percent_of_heat": 2.1}, {"branch": 2, "at": "q = (1/11, 1/11, 0)", "equivalent_wavevectors": 6, "frequency_cm-1": 33, "speed_km_per_s": 2.8, "lifetime_ps": 20, "percent_of_heat": 1.9}, {"branch": 3, "at": "q = (2/11, 0, 1/9)", "equivalent_wavevectors": 12, "frequency_cm-1": 78, "speed_km_per_s": 4.8, "lifetime_ps": 3.2, "percent_of_heat": 1.6}], "heat_capacity_weighted_anharmonic_linewidth_percent_of_frequency": 3.4, "cubic_forces_at_classical_thermal_displacements_percent_of_harmonic": 23, "four_phonon_percent_of_heat_carrying_phonons_scattering": 10, "tunnelling_percent_of_conductivity": 15}, "ground_state": {"method": "r²SCAN", "program": "dft", "energy_above_hull_meV_per_atom": 86, "magnetic_order": "none"}, "notes_on_the_results": {"notes": ["The conductivity would be 10% higher without four-phonon scattering, and 1% higher in the relaxation-time approximation.", "Our own correction for the longest sound waves, which phono3py's mesh samples poorly, gives 9% of the conductivity.", "The grains' walls are taken to scatter every phonon. The conductivity in grains includes 0.35 W/(m K) of tunnelling, which was calculated again with the walls' scattering added to the modes' widths. The values by axis within one grain include tunnelling.", "Tunnelling isn't calculated again for the mean values without four-phonon scattering and with one isotope of each element, but is held at 0.35 W/(m K).", "By the fitted force constants, the lowest optical mode at Γ is 94 cm⁻¹, moving the atoms mostly along c, with 34% of its kinetic energy on O, 29% on Pd, 21% on Sr and 16% on W; and the lowest mode of the waves that double the cell, at L, is 36 cm⁻¹, moving the atoms mostly perpendicular to c, with 36% of its kinetic energy on W, 35% on Sr, 17% on O and 12% on Pd. Under 40 cm⁻¹ the fit can be off by tens of cm⁻¹, and can hide a weak instability. A mode can be low because its atoms are heavy, so these shares needn't show which atom is held most loosely.", "A separate calculation of its harmonic spectrum, by frozen waves, found no imaginary mode at its own wavevectors."]}, "run_times": {"this_property": ["Drawing of randomly displaced supercells: 1 s on 4 vCPUs (Intel Xeon).", "r²SCAN single point, 106 runs: from 6 s (36 atoms, 16 k-points) to 31 s (45 atoms, 12 k-points) on 16 vCPUs, summing to 18 min.", "r²SCAN single point, 56 runs: from 9 s (27 atoms, 12 k-points) to 41 s (27 atoms, 3×3×3 k-mesh) on 4 vCPUs, summing to 22 min.", "r²SCAN DFPT permittivity and Born charges with their ground state (9 atoms, 5×5×5 k-mesh, further k-points of its own for the field's response): 9 s on 16 vCPUs (AMD EPYC).", "phono3py and FourPhonon, phonon Boltzmann transport with three-phonon scattering and randomly sampled four-phonon processes, after a fit of force constants to given forces (9 atoms, 1,089 three-phonon q-points): 4.0 min on 16 vCPUs (AMD EPYC).", "Together these used 7.3 vCPU-hours."]}}